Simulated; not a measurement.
{"formula": "CsSbS2", "space_group": "P2_1/c", "property": "Mössbauer parameters", "of": {"nucleus": "121Sb"}, "method": {"name": "r²SCAN+rVV10", "program": "dft", "known_error": "In our tests its isomer shifts missed 16 measured ones by 0.5 mm/s on average, and its quadrupole couplings missed 83 measured ones of various elements, three of them Sb's, by 10% in the median."}, "notes": ["The parameters are for atoms at rest. Velocities are for the γ ray of 37.13 keV. The coupling is eQVzz, for the ground level's tabulated quadrupole moment Q of −543 mb (Stone, IAEA, INDC(NDS)-0833, 2021).", "The isomer shift is against InSb, from the density at the nucleus by a straight line that is fitted to the measured shifts of 16 sites. In our tests that line put InSb itself at +0.47 mm/s, and not at zero. How well it ranks similar crystals hasn't been tested.", "Spin–orbit coupling is left out, which can move the gradients at and beside Sb. In our tests it moved some heavy elements' by next to nothing, and Bi's in Bi₂Se₃ by over half.", "The remaining notes are on the crystal's structure and ground state.", "The gap in r²SCAN+rVV10 is typically 20 to 30% too narrow, by our tests."], "structure": {"cell": {"a": 7.539, "b": 9.802, "c": 7.121, "beta": 102.32}, "sites": [["Cs", "4e", 0.1564, 0.0688, 0.2896], ["Sb", "4e", 0.4059, 0.6675, 0.3617], ["S", "4e", 0.1849, 0.7452, 0.547], ["S", "4e", 0.3174, 0.0655, 0.8019]], "relaxed_in": "r²SCAN+rVV10", "starting_structure": "a measured one from the Crystallography Open Database"}, "values": {"sites": {"Sb": {"isomer_shift_mm_per_s": -4.07, "quadrupole_coupling_mm_per_s": 12.46, "Vzz_1e21_V_per_m2": -28.4, "asymmetry": 0.64, "Vzz_axis": "at 41° to its shortest bond (to S)"}}}, "ground_state": {"method": "r²SCAN+rVV10", "program": "dft", "energy_above_hull_meV_per_atom": 0, "magnetic_order": "none"}, "notes_on_the_results": {"notes": ["By Löwdin's projections, Sb's valence shell holds 1.74 s and 2.48 p electrons, of which the p orbital along the axis of Vzz holds 0.98 electrons, and the two across it 0.75 each on average. These counts move charge from anions to cations, so they compare only between sites with like neighbours, and to about 0.03 electron. In our tests such counts followed large changes of a gradient, but not always those of about 10%. In a few test crystals an s electron was worth about −19 mm/s of shift, and a p electron +1."]}, "run_times": {"this_property": ["r²SCAN+rVV10 single point with electric field gradients (16 atoms, 90 k-points): 19 s on 16 vCPUs (AMD EPYC).", "r²SCAN+rVV10 single point (16 atoms, 90 k-points): 17 s on 16 vCPUs (AMD EPYC).", "Together these used 9.6 vCPU-minutes."]}}